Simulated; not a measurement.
{"formula": "C22H22CuN8O4", "space_group": "P-1", "property": "Bader charges", "method": {"name": "r²SCAN+rVV10, with Bader's analysis of the density", "program": "our DFT code", "known_error": "In our tests on over 100 crystals, our DFT code's and VASP's mean charges of an element differed by 0.01 e in the median, and by about 0.3 e at most, in perchlorates, where our DFT code's match a calculation with all the electrons."}, "notes": ["Sites are numbered by element in the order of the structure's list, and are given only where an element's atoms differ by 0.05 e or more.", "A Bader charge is not an oxidation state: in a salt it's usually smaller, and in an alloy it also counts how the atoms share the space.", "Our own script averages the atoms' charges, and gives any maximum of the density on a bond between two like atoms of a non-metal or metalloid to those atoms.", "The remaining notes are on the crystal's structure and ground state.", "Without a U, the gap in r²SCAN+rVV10 of a compound with moments on an open d shell can be several times too narrow.", "r²SCAN+rVV10 can choose the wrong magnetic order, or give one to a crystal that really has none."], "caution": "The crystal's structure or ground state is in some doubt; see the notes after the results.", "values": {"mean_charges_e": {"Cu": 1.11, "C": 0.46, "O": -1.15, "N": -1.06, "H": 0.09}, "charges_of_unlike_sites_e": {"C1": -0.02, "C2": 0.55, "C3": 0.43, "C4": -0.01, "C5": 1.25, "C6": -0.02, "C7": 0.03, "C8": -0.03, "C9": 1.73, "C10": -0.02, "C11": 1.15, "N1": -1.3, "N2": -0.83, "N3": -0.79, "N4": -1.33, "H1": 0.08, "H2": 0.06, "H3": 0.41, "H4": 0.06, "H5": 0.06, "H6": 0.02, "H7": 0.05, "H8": 0.07, "H9": 0.06, "H10": 0.04, "H11": 0.07}, "mean_basin_volumes_Å3": {"Cu": 11.3, "C": 9.1, "O": 13.7, "N": 13.8, "H": 6.3}}, "structure": {"cell": {"a": 4.876, "b": 10.882, "c": 11.55, "alpha": 113.38, "beta": 102.51, "gamma": 89.67}, "sites": [["Cu", "1a", 0, 0, 0], ["C", "2i", 0.0595, 0.3452, 0.805], ["C", "2i", 0.1109, 0.2706, 0.6829], ["C", "2i", 0.1916, 0.9158, 0.3486], ["C", "2i", 0.192, 0.4737, 0.8769], ["C", "2i", 0.3042, 0.9205, 0.7886], ["C", "2i", 0.2922, 0.3271, 0.6342], ["C", "2i", 0.3765, 0.5297, 0.8303], ["C", "2i", 0.3605, 0.8176, 0.6657], ["C", "2i", 0.4075, 0.1395, 0.936], ["C", "2i", 0.425, 0.4546, 0.7072], ["C", "2i", 0.4851, 0.3372, 0.0921], ["O", "2i", -0.0027, 0.1443, 0.6055], ["O", "2i", 0.4289, 0.7418, 0.0168], ["N", "2i", 0.1261, 0.8907, 0.8457], ["N", "2i", 0.2323, 0.1504, 0.0123], ["N", "2i", 0.2829, 0.2769, 0.1121], ["N", "2i", 0.449, 0.0411, 0.831], ["H", "2i", 0.0813, 0.6965, 0.1564], ["H", "2i", 0.0887, 0.9205, 0.257], ["H", "2i", 0.041, 0.7938, 0.8017], ["H", "2i", 0.1562, 0.5323, 0.9719], ["H", "2i", 0.2524, 1.0167, 0.4235], ["H", "2i", 0.2669, 0.7176, 0.6428], ["H", "2i", 0.3771, 0.86, 0.3355], ["H", "2i", 0.2742, 0.8472, 0.5859], ["H", "2i", 0.3276, 0.2678, 0.539], ["H", "2i", 0.4119, 0.1845, 0.3241], ["H", "2i", 0.4312, 0.5028, 0.3295]], "relaxed_in": "r²SCAN+rVV10", "starting_structure": "a measured one from the Crystallography Open Database"}, "ground_state": {"method": "r²SCAN+rVV10", "program": "our DFT code", "energy_above_hull_meV_per_atom": 243, "magnetic_order": "ferromagnetic", "kind_of_order_is_decided_in_this_method": false}, "notes_on_the_results": {"notes": ["The basins leave out 6% of the cell, where the density is under 0.001 electrons per bohr³.", "The remaining notes are on the crystal's structure and ground state.", "Its volume ends 6% smaller than in the measured structure from which it began. The calculation leaves out thermal and zero-point expansion.", "The magnetic order is undecided, since the lowest states are too close to rank with confidence."]}, "run_times": {"this_property": ["Our DFT code, r²SCAN+rVV10 single point with Bader charges (57 atoms, 96 k-points, spin-polarised): 1.8 min on 16 vCPUs (AMD EPYC)."]}}